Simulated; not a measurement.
{"series": "Core levels of the products of the adsorption of compounds of Al on bare Si(111), with adatoms and rest atoms (2×2)", "what_changes": "the ligands", "about": "These values are gathered from the members' own records, and the series may have further members that aren't given here. A pair of members is compared in the methods that have both. The methods disagree on it if two put it in opposite orders, each by more than any stated margin, and it's otherwise too close to tell if one is within that margin. Signs are counted likewise. A percentage is null where the mean size is within the margin. Agreement between methods doesn't show that they're right.", "quantities": [{"quantity": "Al 2p3/2 binding energy from the clean face's vacuum level, in eV", "methods_and_checks": ["Plane-wave PAW DFT in VASP 6.6.1, as the difference of total energies with and without a core hole, corrected on a surface for the hole's periodic images. Each functional takes the same structure, which r²SCAN+rVV10 in our DFT code relaxed, mostly from a learned potential's proposal. Each element's binding energies are tied to one measured line, so the functionals' agreement on their size shows little, and it's their changes between members that test them. The runs have a frozen core, and on our test molecules r²SCAN's 2p shifts of Al, Si, P and S were on average 6 to 7% larger than all-electron PySCF's, by up to 0.6 eV, and some metals' were off by as large a share or more. A small shift whose initial- and final-state parts nearly cancel can be off by a larger one. A member with unlike atoms of an element gives the sort that its note names. Unless the quantity names an element, that atom can be of another element from one member to the next, as the one that binds comes first. Outside metals each face has its own zero, its vacuum level, so a change of binding energy between faces includes that of their potentials, and spectra wouldn't show it as it stands. Members can differ in their site and coverage, and their own records have the known errors."], "members": [{"member": "AlMe2Cl", "note": "2p3/2 of Al in CH3AlCl, bonded to C and Cl, and to 2 Si of the surface; its sort is unchecked against measurements", "r²SCAN": 78.22, "HSE06": 78.17, "PBEsol": 78.16}, {"member": "AlMe3", "note": "2p3/2 of Al in C2H6Al, bonded to 2 C, and to 2 Si of the surface; its sort is unchecked against measurements", "r²SCAN": 76.88, "HSE06": 76.8, "PBEsol": 76.91}], "agreement": {"margin": 0.1, "all methods": {"on_each_member's_sign": {"agree": 2, "disagree": 0}, "on_each_pair's_order": {"agree": 1, "disagree": 0}}, "HSE06 against r²SCAN": {"on_each_member's_sign": {"agree": 2, "disagree": 0}, "on_each_pair's_order": {"agree": 1, "disagree": 0}, "mean_difference": -0.065, "mean_absolute_difference_as_percent_of_the_mean_size": 0.1, "mean_absolute_difference_in_changes_between_members_as_percent_of_their_mean_size": 2.2}, "PBEsol against r²SCAN": {"on_each_member's_sign": {"agree": 2, "disagree": 0}, "on_each_pair's_order": {"agree": 1, "disagree": 0}, "mean_difference": -0.015, "mean_absolute_difference_as_percent_of_the_mean_size": 0.1, "mean_absolute_difference_in_changes_between_members_as_percent_of_their_mean_size": 6.7}}}, {"quantity": "shift of the named atom's line from the free molecule's, in eV", "methods_and_checks": ["Plane-wave PAW DFT in VASP 6.6.1, as the difference of total energies with and without a core hole, corrected on a surface for the hole's periodic images. Each functional takes the same structure, which r²SCAN+rVV10 in our DFT code relaxed, mostly from a learned potential's proposal. Each element's binding energies are tied to one measured line, so the functionals' agreement on their size shows little, and it's their changes between members that test them. The runs have a frozen core, and on our test molecules r²SCAN's 2p shifts of Al, Si, P and S were on average 6 to 7% larger than all-electron PySCF's, by up to 0.6 eV, and some metals' were off by as large a share or more. A small shift whose initial- and final-state parts nearly cancel can be off by a larger one. A member with unlike atoms of an element gives the sort that its note names. Unless the quantity names an element, that atom can be of another element from one member to the next, as the one that binds comes first. Outside metals each face has its own zero, its vacuum level, so a change of binding energy between faces includes that of their potentials, and spectra wouldn't show it as it stands. Members can differ in their site and coverage, and their own records have the known errors."], "members": [{"member": "AlMe2Cl", "note": "2p3/2 of Al in CH3AlCl, bonded to C and Cl, and to 2 Si of the surface; counted from free AlMe2Cl's Al bonded to 2 C and Cl; its sort is unchecked against measurements", "r²SCAN": -2.23, "HSE06": -2.26, "PBEsol": -2.21}, {"member": "AlMe3", "note": "2p3/2 of Al in C2H6Al, bonded to 2 C, and to 2 Si of the surface; counted from free AlMe3's Al bonded to 3 C; its sort is unchecked against measurements", "r²SCAN": -2.46, "HSE06": -2.51, "PBEsol": -2.41}], "agreement": {"margin": 0.1, "all methods": {"on_each_member's_sign": {"agree": 2, "disagree": 0}, "on_each_pair's_order": {"agree": 1, "disagree": 0}}, "HSE06 against r²SCAN": {"on_each_member's_sign": {"agree": 2, "disagree": 0}, "on_each_pair's_order": {"agree": 1, "disagree": 0}, "mean_difference": -0.04, "mean_absolute_difference_as_percent_of_the_mean_size": 1.7, "mean_absolute_difference_in_changes_between_members_as_percent_of_their_mean_size": 8.7}, "PBEsol against r²SCAN": {"on_each_member's_sign": {"agree": 2, "disagree": 0}, "on_each_pair's_order": {"agree": 1, "disagree": 0}, "mean_difference": 0.035, "mean_absolute_difference_as_percent_of_the_mean_size": 1.5, "mean_absolute_difference_in_changes_between_members_as_percent_of_their_mean_size": 13.0}}}, {"quantity": "C 1s binding energy from the clean face's vacuum level, in eV", "methods_and_checks": ["Plane-wave PAW DFT in VASP 6.6.1, as the difference of total energies with and without a core hole, corrected on a surface for the hole's periodic images. Each functional takes the same structure, which r²SCAN+rVV10 in our DFT code relaxed, mostly from a learned potential's proposal. Each element's binding energies are tied to one measured line, so the functionals' agreement on their size shows little, and it's their changes between members that test them. The runs have a frozen core, and on our test molecules r²SCAN's 2p shifts of Al, Si, P and S were on average 6 to 7% larger than all-electron PySCF's, by up to 0.6 eV, and some metals' were off by as large a share or more. A small shift whose initial- and final-state parts nearly cancel can be off by a larger one. A member with unlike atoms of an element gives the sort that its note names. Unless the quantity names an element, that atom can be of another element from one member to the next, as the one that binds comes first. Outside metals each face has its own zero, its vacuum level, so a change of binding energy between faces includes that of their potentials, and spectra wouldn't show it as it stands. Members can differ in their site and coverage, and their own records have the known errors."], "members": [{"member": "AlMe2Cl", "note": "1s of C in CH3, bonded to 3 H, and to Si of the surface; its sort is unchecked against measurements", "r²SCAN": 288.97, "HSE06": 288.94, "PBEsol": 289.0}, {"member": "AlMe3", "note": "1s of C in CH3, bonded to 3 H, and to Si of the surface; its sort is unchecked against measurements", "r²SCAN": 288.56, "HSE06": 288.52, "PBEsol": 288.6}], "agreement": {"margin": 0.1, "all methods": {"on_each_member's_sign": {"agree": 2, "disagree": 0}, "on_each_pair's_order": {"agree": 1, "disagree": 0}}, "HSE06 against r²SCAN": {"on_each_member's_sign": {"agree": 2, "disagree": 0}, "on_each_pair's_order": {"agree": 1, "disagree": 0}, "mean_difference": -0.035, "mean_absolute_difference_as_percent_of_the_mean_size": 0.0, "mean_absolute_difference_in_changes_between_members_as_percent_of_their_mean_size": 2.4}, "PBEsol against r²SCAN": {"on_each_member's_sign": {"agree": 2, "disagree": 0}, "on_each_pair's_order": {"agree": 1, "disagree": 0}, "mean_difference": 0.035, "mean_absolute_difference_as_percent_of_the_mean_size": 0.0, "mean_absolute_difference_in_changes_between_members_as_percent_of_their_mean_size": 2.4}}}, {"quantity": "shift from the substrate's own line, of a surface atom that the species has changed, in eV", "methods_and_checks": ["Plane-wave PAW DFT in VASP 6.6.1, as the difference of total energies with and without a core hole, corrected on a surface for the hole's periodic images. Each functional takes the same structure, which r²SCAN+rVV10 in our DFT code relaxed, mostly from a learned potential's proposal. Each element's binding energies are tied to one measured line, so the functionals' agreement on their size shows little, and it's their changes between members that test them. The runs have a frozen core, and on our test molecules r²SCAN's 2p shifts of Al, Si, P and S were on average 6 to 7% larger than all-electron PySCF's, by up to 0.6 eV, and some metals' were off by as large a share or more. A small shift whose initial- and final-state parts nearly cancel can be off by a larger one. A member with unlike atoms of an element gives the sort that its note names. Unless the quantity names an element, that atom can be of another element from one member to the next, as the one that binds comes first. Outside metals each face has its own zero, its vacuum level, so a change of binding energy between faces includes that of their potentials, and spectra wouldn't show it as it stands. Members can differ in their site and coverage, and their own records have the known errors."], "members": [{"member": "AlMe2Cl", "note": "2p3/2 of surface Si bonded to 3 Si, and to C of the species; its sort is unchecked against measurements", "r²SCAN": 0.43, "HSE06": 0.44, "PBEsol": 0.36}, {"member": "AlMe3", "note": "2p3/2 of surface Si bonded to 3 Si, and to C of the species; its sort is unchecked against measurements", "r²SCAN": 0.06, "HSE06": 0.05, "PBEsol": 0.05}], "agreement": {"margin": 0.1, "all methods": {"on_each_member's_sign": {"agree": 1, "disagree": 0, "too_close_to_tell": 1}, "on_each_pair's_order": {"agree": 1, "disagree": 0}}, "HSE06 against r²SCAN": {"on_each_member's_sign": {"agree": 1, "disagree": 0, "too_close_to_tell": 1}, "on_each_pair's_order": {"agree": 1, "disagree": 0}, "mean_difference": 0.0, "mean_absolute_difference_as_percent_of_the_mean_size": 4.1, "mean_absolute_difference_in_changes_between_members_as_percent_of_their_mean_size": 5.4}, "PBEsol against r²SCAN": {"on_each_member's_sign": {"agree": 1, "disagree": 0, "too_close_to_tell": 1}, "on_each_pair's_order": {"agree": 1, "disagree": 0}, "mean_difference": -0.04, "mean_absolute_difference_as_percent_of_the_mean_size": 16.3, "mean_absolute_difference_in_changes_between_members_as_percent_of_their_mean_size": 16.2}}}]}